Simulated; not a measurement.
{"formula": "SrPdO3", "space_group": "Pnma", "property": "band gap", "method": {"name": "HSE06, without phonons or spin–orbit coupling, but for the values that name the coupling", "program": "dft", "known_error": "We have no test on such crystals, and in our tests on nine compounds of Pd, Pt or Ir without moments, none an oxide, fluoride or chloride, HSE06 missed the measured gap by 0.3 eV on average, either way."}, "structure": {"cell": {"a": 5.595, "b": 7.906, "c": 5.59}, "sites": [["Sr", "4c", 0.0442, 0.25, 0.4918], ["Pd", "4a", 0, 0, 0], ["O", "4c", 0.4896, 0.25, 0.5783], ["O", "8d", 0.2059, 0.5393, 0.7051]], "relaxed_in": "r²SCAN", "starting_structure": "a calculated one from the Open Quantum Materials Database"}, "values": {"band_gap_eV": 1.28, "gap_type": "direct", "valence_top_at": "Γ", "conduction_bottom_at": "Γ", "least_direct_gap_eV": 1.28, "band_gap_with_spin_orbit_eV": 1.28}, "ground_state": {"method": "r²SCAN", "program": "dft", "energy_above_hull_meV_per_atom": 43, "band_gap_eV": 0.41, "magnetic_order": "none"}, "notes_on_the_results": {"notes": ["Spin–orbit coupling doesn't change the gap in r²SCAN on this structure, and so is taken not to change HSE06's.", "The remaining notes are on the crystal's structure and ground state.", "Another structure of this formula, one from OQMD in space group C222_1, lies 34 meV per atom below the crystal."]}, "run_times": {"this_property": ["HSE06 single point with band energies (20 atoms, 64 k-points, bands at 4 k-points): 37 s on 16 vCPUs (AMD EPYC).", "r²SCAN+SOC single point with band energies (20 atoms, 72 k-points, with a search for the band edges over many further k-points): 17 s on 16 vCPUs (AMD EPYC).", "Together these used 14 vCPU-minutes.", "Of these, the runs added for a study of the band edges with spin–orbit coupling (methods run: r²SCAN+SOC) used 4.5 vCPU-minutes.", "A calculation may also rest on runs that weren't added for it."]}}